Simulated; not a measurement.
{"formula": "Ca3Rh8B6", "space_group": "Fmmm", "property": "dilute substitutional solute", "of": {"solute": "Cu"}, "method": {"name": "r²SCAN supercell, relaxed in a fixed cell and corrected for its strain", "program": "dft", "known_error": "In pure non-magnetic metals, plain r²SCAN missed 22 measured heats of solution by 0.13 eV on average and up to 0.5, 32 changes of volume by 0.6 Å³ and up to 3.8, with transition metals' the worst, and 18 bindings with a vacancy by 0.07 eV and up to 0.2, and all three heats at saturation were 0.3 to 0.7 eV too high; no compound was checked."}, "notes": ["One atom of Cu took the place of one of Rh or B or Ca in a supercell of 51 atoms that repeats every 9.6 Å, and the atoms were relaxed in the fixed cell. Each of seven unlike sites was calculated.", "An element's sites are numbered in the order in which the structure lists them."], "structure": {"cell": {"a": 5.499, "b": 9.725, "c": 17.01}, "sites": [["Ca", "4a", 0, 0, 0], ["Ca", "8i", 0, 0, 0.1821], ["Rh", "8f", 0.25, 0.25, 0.25], ["Rh", "8i", 0, 0, 0.4136], ["Rh", "16j", 0.25, 0.25, 0.0848], ["B", "8h", 0, 0.3335, 0], ["B", "16m", 0, 0.16, 0.3288]], "relaxed_in": "r²SCAN", "starting_structure": "a measured one from the Crystallography Open Database"}, "values": {"replaces": "Rh", "site": ["Rh", "16j", 0.25, 0.25, 0.0848], "heat_of_solution_from_its_element_eV": 0.77, "chemical_potential_of_the_replaced_atom_for_that_heat_from_its_element_eV": -0.71, "heat_of_solution_at_saturation_eV": 0.77, "change_of_volume_Å3_per_solute_atom": -1.9}, "ground_state": {"method": "r²SCAN", "program": "dft", "energy_above_hull_meV_per_atom": 0, "magnetic_order": "none"}, "notes_on_the_results": {"notes": ["Its heat of solution on Rh3 is 0.77 eV, counted from fcc Cu (space group Fm-3m). That is for the growth of the host that favours the solute most, with a chemical potential, counted from the element at 0 K, of −0.71 eV for Rh, in equilibrium with solid CaRh₂B₂ from the Materials Project. The heat would be 0.82 eV on B2, 0.85 eV on Rh2, 0.95 eV on Ca2, 1.23 eV on Ca1, 1.36 eV on B1 and 1.48 eV on Rh1, in the growth that favours each. So those differences needn't be site preferences. The Cu prefers the site of Rh3 to that of Ca2 by 0.59 eV where the host is grown poorest in Rh, the site of B2 to that of Rh3 by 0.09 eV where it is poorest in B, and the site of Rh3 to that of Ca2 by 0.04 eV where it is poorest in Ca. None of the compounds of Cu that were calculated would form first in that growth, so the heat at saturation is the same. The higher the heat at saturation, the less dissolves.", "With the Cu on Rh3, relaxing moves the nearest atoms: 4 B by 0.03 Å outwards. The Cu stays on the site, and as nearest neighbours has 4 B at 2.17 to 2.24 Å. By the cell's stress and the host's bulk modulus, each atom of Cu would shrink the crystal by 1.9 Å³, or 14% of a mean atom's volume. The Cu has next to no moment.", "On B2 the Cu would change the volume by +6.8 Å³, ends 0.73 Å off the site, and has 1 B at 2.23 Å, 3 Rh at 2.30 to 2.43 Å and 1 Ca at 2.64 Å. On Rh2 it would change the volume by −1.3 Å³, and has 4 B at 2.16 Å. On Ca2 it would change the volume by −2.6 Å³, ends 1.14 Å off the site, and has 2 B at 2.08 Å. On Ca1 it would change the volume by −3.9 Å³, ends 0.61 Å off the site, and has 6 Rh at 2.64 to 2.96 Å, 3 B at 2.70 to 3.12 Å and 2 Ca at 2.93 Å.", "No site between the atoms was calculated. Each cell was relaxed again after the Cu had been pushed 0.3 Å off its place, so that no symmetry could hold it. That lowered the cell's energy by 0.10 eV for the lone Cu on Ca1, and the results above are for that form. A lower form may still have been missed. Zero-point motion and the entropy of vibrations are left out."]}, "run_times": {"this_property": ["Choice of a supercell: 2 s on 16 vCPUs (Intel Xeon).", "r²SCAN single point, 19 runs: from 12 s (17 atoms, 648 k-points) to 4.1 min (51 atoms, 6×6×6 k-mesh) on 16 vCPUs, summing to 20 min.", "r²SCAN relaxation in a fixed cell, 22 runs (51 atoms, 3×3×3 k-mesh): from 17 s (4 steps) to 53 s (5 steps) on 16 vCPUs, summing to 13 min.", "Together these used 8.7 vCPU-hours.", "Its runs, timed or not, include those on the perfect crystal, but not any shared ones behind its elements' energies and its competing phases."]}}